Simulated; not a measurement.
{"formula": "CaNi(CO3)2", "space_group": "R-3", "property": "magnetic ground state among collinear orders", "method": {"name": "r²SCAN+U (U = 2.4 eV on Ni)", "program": "dft", "known_error": "On oxides and halides with a U in our tests, it told rightly whether a magnet has a net moment or is an antiferromagnet in 158 of 184, missed measured ordered moments by 0.3 μB on average, and gave an order to 10 of 11 that really have none. Its competing phases and elements may have used one too. Put on one zero, their energies agreed within 0.13 meV per atom in nine of ten, but about one magnetic run in fifty ended in another state."}, "notes": ["The moments are spins alone, and a site's is that within a sphere whose radius is about 0.4 of its atom's shortest bond.", "In our tests on oxides of divalent Mn or Ni, the gap in r²SCAN with a U was mostly too narrow, by up to 1.8 eV."], "caution": "Some of these results are doubtful; see the notes after them.", "values": {"magnetic_order": "ferromagnetic", "kind_of_order_is_decided_in_this_method": false, "net_moment_μB_per_formula_unit": 2.0, "magnetisation_T": 0.22, "site_moments_μB": {"Ni": 1.73}, "list_of_orders": [{"order": "spins opposed in none of the Ni–Ni pairs at 4.79 Å and all at 5.98 Å", "energy_meV_per_magnetic_atom": 0.0}, {"order": "spins opposed in none of the Ni–Ni pairs at 4.79 Å and half at 5.98 Å", "energy_meV_per_magnetic_atom": 0.0}, {"order": "parallel spins", "energy_meV_per_magnetic_atom": 0}, {"order": "spins opposed in 2/3 of the Ni–Ni pairs at 4.79 Å and 1/3 at 5.98 Å", "energy_meV_per_magnetic_atom": 0.6}]}, "structure": {"cell": {"a": 4.787, "c": 15.904}, "sites": [["Ca", "3a", 0, 0, 0], ["Ni", "3b", 0, 0, 0.5], ["C", "6c", 0, 0, 0.2412], ["O", "18f", 0.0294, 0.282, 0.2428]], "relaxed_in": "r²SCAN+U (U = 2.4 eV on Ni)", "starting_structure": "a calculated one from the Alexandria database"}, "ground_state": {"method": "r²SCAN+U", "program": "dft", "energy_above_hull_meV_per_atom": 3}, "notes_on_the_results": {"notes": ["By their coarse meshes of k-points, the list's energies can be several meV off.", "The lowest orders that were compared lie within 1 meV per magnetic atom of each other, so in this method the crystal would order only below about 10 K, if at all, unless other pairs of spins couple more strongly.", "The magnetic order is undecided, since the lowest states are too close to rank with confidence. One of them has opposed spins and no net moment, and the values are for another.", "This is the lowest state found from six collinear starts. The list's distances and energies, per Ni, are from rougher runs with fewer k-points, on the structure relaxed from parallel spins. With the full k-points, and relaxed only where that promised a gain, the best other state lies within 0.1 meV per Ni of it. The gap depends on the order: in r²SCAN+U and on the same k-points, another state, with opposed spins and no net moment, has a gap that is 0.10 eV wider. In the rougher runs, an opposed order at +0.6 meV per Ni has a gap in r²SCAN+U that is 0.18 eV wider than parallel spins'. The list leaves out further states, from +0.7 up."]}}